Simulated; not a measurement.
{"material": "monolayer MoSSe (S side down) on PtTe", "family": "contacts to monolayer semiconductors", "design": {"channel": "S-down-MoSSe", "contact": "PtTe", "face": null}, "system": "monolayer MoSSe (S side down) on PtTe", "channel": "MoSSe (S side down)", "contact": "PtTe", "contact_structure": "rhombohedral", "contact_face": "(0001)", "method": "One unstrained sheet on a slab of the contact, relaxed in r²SCAN+rVV10 by our DFT code, with 0.1 eV of Gaussian smearing, from a structure that the learned potential PET-MAD had chosen and relaxed. The free sheet's HSE06 band edges, with spin–orbit shifts from r²SCAN in VASP, are placed by the electrostatic potential at the sheet's innermost atoms. The values are the cells' weighted mean.", "check_against_measurements": {"summary": "Against published spectra of 18 monolayers on clean conductors (such as those of Bruix et al.), hole barriers were 0.20 eV off (root mean square, and 0.64 at worst), and the change from one channel to another 0.13 eV off, while three monolayer transistors' electron barriers (Xing et al. and Liu et al.) were 0.16 to 0.63 eV under the calculated ones. The change from one contact to another is much less sure: in those spectra it was 0.23 eV off, no better than predicting no change (0.20), and in devices, mostly of thicker flakes that were calculated as one sheet, it was 0.34 eV off against 0.42, a gain that rests on one laboratory's series, with only 5 of 14 large calculated changes measured at half their size or more. One more measured contact gave no result, as its relaxation didn't settle. A later comparison, with one spectrum each of MoSSe, WSSe, PtTe₂, phosphorene, arsenene and PbI₂ (such as that of Sakano et al.), was worse: their hole barriers were 0.38 eV off (0.73 for phosphorene), and a change of channel 0.41 eV, against 0.73 for predicting none. Beyond those, only the dichalcogenides of Mo and W, PtSe₂, InSe and GaSe were compared. The other properties, the metallic compounds and most of the other contacts weren't.", "properties": {"electron barrier": {"bar": "missed, with an error of 0.23 eV in a change of contact in spectra, against 0.20 for predicting no change, though it met the bar in devices and, over all the spectra, for a change of channel", "least_change_taken_as_resolved": "0.45 eV"}, "hole barrier": {"bar": "missed, with an error of 0.23 eV in a change of contact in spectra, against 0.20 for predicting no change, though it met the bar in devices and, over all the spectra, for a change of channel", "least_change_taken_as_resolved": "0.45 eV"}}, "failed": {"a barrier's change between two contacts, against spectra": "an error in a change of 0.23 eV, against a bar of 0.40 and 0.20 for predicting no change, though it beat that against devices"}}, "limits": "This is an ideal, clean and static contact to an undoped sheet, unlike a metal that is evaporated straight onto one. The free sheet's edges are moved rigidly, which leaves out the contact's screening of the gap and the mixing of their states. Barriers read from transistors can be far lower. Only pure Fe, Co and Ni have spin, and no charge density wave is looked for, though a contact's free top layer can relax into one. The sheet can shift one thin slab's work function by up to about 0.3 eV.", "notes": ["its edges are moved with the potential at its middle, so once carriers enter a band that lies on one side, the barriers can be off by about 0.3 eV"], "definitions": "The electron barrier is the sheet's conduction edge less the Fermi level, and the hole barrier the Fermi level less its valence edge. The spacing is between the two facing planes of atoms. The work of separation parts the two without letting either relax.", "free_sheet": {"structure": "Janus 2H", "lattice_A": [3.237, 3.237], "ionisation_energy_eV": 6.376, "electron_affinity_eV": 4.429}, "values": {"electron_barrier_eV": 0.572, "hole_barrier_eV": 1.375, "work_function_of_slab_underside_eV": 4.775, "vacuum_level_change_on_adding_sheet_eV": -0.504, "rigid_work_of_separation_J_per_m2": 0.343, "spacing_between_outer_planes_A": 3.334}, "cells": [{"contact_thickness": "2 layers", "contact_strains": [-0.0181, -0.0181], "area_A2": 117.94, "weight": 0.608, "values": {"electron_barrier_eV": 0.547, "hole_barrier_eV": 1.4, "work_function_of_slab_underside_eV": 4.728, "vacuum_level_change_on_adding_sheet_eV": -0.482, "rigid_work_of_separation_J_per_m2": 0.342, "spacing_between_outer_planes_A": 3.361}, "largest_force_eV_per_A": 0.023, "structure_from_learned_potential": {"cell_A": [[-3.237, 11.212, 0.0], [-8.092, -8.409, 0.0], [0.0, 0.0, 31.783]], "symbols": ["Mo", "S", "Se", "Mo", "S", "Se", "Mo", "S", "Se", "Mo", "S", "Se", "Mo", "S", "Se", "Mo", "S", "Se", "Mo", "S", "Se", "Mo", "S", "Se", "Mo", "S", "Se", "Mo", "S", "Se", "Mo", "S", "Se", "Mo", "S", "Se", "Mo", "S", "Se", "Te", "Te", "Te", "Te", "Te", "Te", "Te", "Te", "Te", "Pt", "Pt", "Pt", "Pt", "Pt", "Pt", "Pt", "Pt", "Pt", "Pt", "Pt", "Pt", "Pt", "Pt", "Pt", "Pt", "Pt", "Pt", "Te", "Te", "Te", "Te", "Te", "Te", "Te", "Te", "Te", "Te", "Te", "Te", "Te", "Te", "Te", "Te", "Te", "Te", "Pt", "Pt", "Pt", "Pt", "Pt", "Pt", "Pt", "Pt", "Pt", "Pt", "Pt", "Pt", "Pt", "Pt", "Pt", "Pt", "Pt", "Pt", "Te", "Te", "Te", "Te", "Te", "Te", "Te", "Te", "Te"], "positions_A": [[-7.568, -6.333, 23.063], [-7.554, -4.457, 21.543], [-7.57, -4.47, 24.753], [-9.185, -3.534, 23.07], [-9.166, -1.665, 21.55], [-9.196, -1.67, 24.761], [-10.803, -0.732, 23.065], [-10.803, 1.138, 21.539], [-10.808, 1.137, 24.751], [-5.944, -3.531, 23.082], [-5.936, -1.651, 21.584], [-5.947, -1.669, 24.783], [-7.567, -0.734, 23.1], [-7.564, 1.124, 21.578], [-7.578, 1.142, 24.778], [-9.19, 2.071, 23.077], [-9.186, 3.933, 21.538], [-9.19, 3.947, 24.75], [-4.329, -0.722, 23.104], [-4.347, 1.144, 21.582], [-4.328, 1.151, 24.782], [-5.958, 2.076, 23.099], [-5.961, 3.929, 21.549], [-5.954, 3.957, 24.76], [-7.572, 4.879, 23.068], [-7.562, 6.756, 21.543], [-7.561, 6.746, 24.754], [-1.094, -0.722, 23.07], [-1.107, 1.152, 21.541], [-1.09, 1.145, 24.753], [-2.718, 2.081, 23.081], [-2.72, 3.944, 21.541], [-2.717, 3.951, 24.753], [-4.338, 4.879, 23.064], [-4.332, 6.75, 21.53], [-4.33, 6.747, 24.745], [-5.946, 7.688, 23.068], [-5.958, 9.572, 21.556], [-5.937, 9.548, 24.765], [-2.165, 7.488, 18.157], [-4.837, 4.682, 18.158], [-1.082, 3.732, 18.164], [-7.538, 1.898, 18.146], [-3.755, 0.92, 18.142], [0.014, 0.0, 18.163], [-6.495, -1.868, 18.14], [-2.695, -2.82, 18.155], [-5.4, -5.598, 18.162], [-9.698, 1.251, 16.856], [-4.309, 6.852, 16.84], [-8.652, -2.495, 16.854], [-7.001, 4.074, 16.854], [-3.232, 3.11, 16.854], [-7.552, -6.229, 16.857], [-5.93, 0.316, 16.858], [-2.138, -0.643, 16.856], [-4.86, -3.424, 16.856], [-2.702, 5.284, 15.325], [-5.394, 2.497, 15.337], [-1.614, 1.546, 15.338], [-8.087, -0.315, 15.338], [-4.308, -1.244, 15.339], [-3.756, 9.029, 15.328], [-7.02, -4.047, 15.338], [-6.472, 6.244, 15.328], [-9.16, 3.435, 15.339], [-2.146, 7.465, 14.026], [-4.863, 4.674, 14.025], [-1.079, 3.727, 14.03], [-7.55, 1.868, 14.035], [-3.775, 0.938, 14.035], [0.014, 0.002, 14.031], [-6.465, -1.87, 14.035], [-2.685, -2.79, 14.027], [-5.395, -5.597, 14.031], [-9.71, 1.246, 11.131], [-4.316, 6.852, 11.131], [-8.631, -2.492, 11.131], [-7.013, 4.049, 11.131], [-3.237, 3.114, 11.131], [-7.552, -6.229, 11.131], [-5.934, 0.311, 11.131], [-2.158, -0.623, 11.131], [-4.855, -3.426, 11.131], [-9.17, 3.426, 9.82], [-3.776, 9.032, 9.82], [-8.092, -0.311, 9.82], [-6.473, 6.229, 9.82], [-2.697, 5.295, 9.82], [-7.013, -4.049, 9.82], [-5.394, 2.492, 9.82], [-1.618, 1.557, 9.82], [-4.316, -1.246, 9.82], [-2.158, 7.475, 8.299], [-4.855, 4.672, 8.299], [-1.079, 3.737, 8.299], [-7.552, 1.869, 8.299], [-3.776, 0.934, 8.299], [0.0, 0.0, 8.299], [-6.473, -1.869, 8.299], [-2.697, -2.803, 8.299], [-5.394, -5.606, 8.299], [-9.71, 1.246, 7.0], [-4.316, 6.852, 7.0], [-8.631, -2.492, 7.0], [-7.013, 4.049, 7.0], [-3.237, 3.114, 7.0], [-7.552, -6.229, 7.0], [-5.934, 0.311, 7.0], [-2.158, -0.623, 7.0], [-4.855, -3.426, 7.0]]}, "structure_after_dft": {"cell_A": [[-3.237, 11.212, 0.0], [-8.092, -8.409, 0.0], [0.0, 0.0, 31.783]], "symbols": ["Mo", "S", "Se", "Mo", "S", "Se", "Mo", "S", "Se", "Mo", "S", "Se", "Mo", "S", "Se", "Mo", "S", "Se", "Mo", "S", "Se", "Mo", "S", "Se", "Mo", "S", "Se", "Mo", "S", "Se", "Mo", "S", "Se", "Mo", "S", "Se", "Mo", "S", "Se", "Te", "Te", "Te", "Te", "Te", "Te", "Te", "Te", "Te", "Pt", "Pt", "Pt", "Pt", "Pt", "Pt", "Pt", "Pt", "Pt", "Pt", "Pt", "Pt", "Pt", "Pt", "Pt", "Pt", "Pt", "Pt", "Te", "Te", "Te", "Te", "Te", "Te", "Te", "Te", "Te", "Te", "Te", "Te", "Te", "Te", "Te", "Te", "Te", "Te", "Pt", "Pt", "Pt", "Pt", "Pt", "Pt", "Pt", "Pt", "Pt", "Pt", "Pt", "Pt", "Pt", "Pt", "Pt", "Pt", "Pt", "Pt", "Te", "Te", "Te", "Te", "Te", "Te", "Te", "Te", "Te"], "positions_A": [[-7.566, -6.33, 22.977], [-7.555, -4.453, 21.461], [-7.566, -4.47, 24.678], [-9.184, -3.533, 22.99], [-9.167, -1.662, 21.478], [-9.192, -1.671, 24.692], [-10.8, -0.729, 22.99], [-10.8, 1.137, 21.463], [-10.803, 1.14, 24.682], [-5.941, -3.525, 23.002], [-5.934, -1.647, 21.507], [-5.943, -1.669, 24.715], [-7.56, -0.731, 23.024], [-7.559, 1.125, 21.5], [-7.577, 1.144, 24.71], [-9.184, 2.072, 22.996], [-9.181, 3.936, 21.457], [-9.189, 3.95, 24.675], [-4.328, -0.718, 23.029], [-4.346, 1.145, 21.506], [-4.326, 1.154, 24.714], [-5.956, 2.076, 23.023], [-5.956, 3.932, 21.477], [-5.954, 3.96, 24.691], [-7.569, 4.884, 22.988], [-7.559, 6.76, 21.467], [-7.559, 6.749, 24.684], [-1.089, -0.721, 22.991], [-1.106, 1.15, 21.462], [-1.086, 1.148, 24.679], [-2.717, 2.082, 23.001], [-2.72, 3.946, 21.466], [-2.714, 3.952, 24.684], [-4.335, 4.882, 22.991], [-4.329, 6.752, 21.458], [-4.327, 6.75, 24.681], [-5.943, 7.691, 22.994], [-5.956, 9.57, 21.484], [-5.932, 9.553, 24.696], [-2.176, 7.48, 18.12], [-4.841, 4.684, 18.12], [-1.087, 3.734, 18.129], [-7.548, 1.894, 18.102], [-3.756, 0.923, 18.095], [0.008, -0.007, 18.132], [-6.498, -1.876, 18.094], [-2.693, -2.827, 18.116], [-5.398, -5.602, 18.131], [-9.708, 1.244, 16.833], [-4.314, 6.85, 16.807], [-8.656, -2.496, 16.828], [-7.004, 4.071, 16.831], [-3.238, 3.117, 16.828], [-7.555, -6.231, 16.847], [-5.934, 0.314, 16.839], [-2.143, -0.643, 16.833], [-4.857, -3.428, 16.833], [-2.705, 5.286, 15.302], [-5.4, 2.493, 15.32], [-1.619, 1.548, 15.327], [-8.089, -0.316, 15.32], [-4.314, -1.244, 15.323], [-3.764, 9.029, 15.307], [-7.021, -4.05, 15.327], [-6.477, 6.24, 15.306], [-9.166, 3.43, 15.329], [-2.149, 7.467, 14.015], [-4.867, 4.67, 14.015], [-1.079, 3.726, 14.023], [-7.557, 1.867, 14.024], [-3.778, 0.936, 14.024], [0.007, 0.005, 14.025], [-6.47, -1.873, 14.024], [-2.694, -2.792, 14.017], [-5.402, -5.603, 14.025], [-9.71, 1.246, 11.215], [-4.316, 6.852, 11.215], [-8.631, -2.492, 11.215], [-7.013, 4.049, 11.215], [-3.237, 3.114, 11.215], [-7.552, -6.229, 11.215], [-5.934, 0.311, 11.215], [-2.158, -0.623, 11.215], [-4.855, -3.426, 11.215], [-9.17, 3.426, 9.92], [-3.776, 9.032, 9.92], [-8.092, -0.311, 9.92], [-6.473, 6.229, 9.92], [-2.697, 5.295, 9.92], [-7.013, -4.049, 9.92], [-5.394, 2.492, 9.92], [-1.618, 1.557, 9.92], [-4.316, -1.246, 9.92], [-2.158, 7.475, 8.411], [-4.855, 4.672, 8.411], [-1.079, 3.737, 8.411], [-7.552, 1.869, 8.411], [-3.776, 0.934, 8.411], [0.0, 0.0, 8.411], [-6.473, -1.869, 8.411], [-2.697, -2.803, 8.411], [-5.394, -5.606, 8.411], [-9.71, 1.246, 7.12], [-4.316, 6.852, 7.12], [-8.631, -2.492, 7.12], [-7.013, 4.049, 7.12], [-3.237, 3.114, 7.12], [-7.552, -6.229, 7.12], [-5.934, 0.311, 7.12], [-2.158, -0.623, 7.12], [-4.855, -3.426, 7.12]]}}, {"contact_thickness": "2 layers", "contact_strains": [0.0281, 0.0281], "area_A2": 172.38, "weight": 0.392, "values": {"electron_barrier_eV": 0.61, "hole_barrier_eV": 1.337, "work_function_of_slab_underside_eV": 4.847, "vacuum_level_change_on_adding_sheet_eV": -0.538, "rigid_work_of_separation_J_per_m2": 0.344, "spacing_between_outer_planes_A": 3.293}, "largest_force_eV_per_A": 0.007, "structure_from_learned_potential": {"cell_A": [[-1.618, -14.015, 0.0], [11.328, -8.409, 0.0], [0.0, 0.0, 30.995]], "symbols": ["Mo", "S", "Se", "Mo", "S", "Se", "Mo", "S", "Se", "Mo", "S", "Se", "Mo", "S", "Se", "Mo", "S", "Se", "Mo", "S", "Se", "Mo", "S", "Se", "Mo", "S", "Se", "Mo", "S", "Se", "Mo", "S", "Se", "Mo", "S", "Se", "Mo", "S", "Se", "Mo", "S", "Se", "Mo", "S", "Se", "Mo", "S", "Se", "Mo", "S", "Se", "Mo", "S", "Se", "Mo", "S", "Se", "Te", "Te", "Te", "Te", "Te", "Te", "Te", "Te", "Te", "Te", "Te", "Te", "Pt", "Pt", "Pt", "Pt", "Pt", "Pt", "Pt", "Pt", "Pt", "Pt", "Pt", "Pt", "Pt", "Pt", "Pt", "Pt", "Pt", "Pt", "Pt", "Pt", "Pt", "Pt", "Pt", "Pt", "Te", "Te", "Te", "Te", "Te", "Te", "Te", "Te", "Te", "Te", "Te", "Te", "Te", "Te", "Te", "Te", "Te", "Te", "Te", "Te", "Te", "Te", "Te", "Te", "Pt", "Pt", "Pt", "Pt", "Pt", "Pt", "Pt", "Pt", "Pt", "Pt", "Pt", "Pt", "Pt", "Pt", "Pt", "Pt", "Pt", "Pt", "Pt", "Pt", "Pt", "Pt", "Pt", "Pt", "Te", "Te", "Te", "Te", "Te", "Te", "Te", "Te", "Te", "Te", "Te", "Te"], "positions_A": [[6.521, -29.75, 22.23], [6.535, -27.878, 20.697], [6.519, -27.88, 23.909], [4.907, -26.946, 22.223], [4.926, -25.068, 20.707], [4.892, -25.087, 23.917], [3.286, -24.145, 22.224], [3.302, -22.278, 20.691], [3.274, -22.277, 23.904], [11.371, -32.55, 22.243], [11.365, -30.692, 20.691], [11.381, -30.67, 23.905], [9.757, -29.747, 22.224], [9.762, -27.866, 20.7], [9.766, -27.882, 23.911], [8.145, -26.943, 22.239], [8.164, -25.054, 20.746], [8.136, -25.093, 23.952], [6.529, -24.145, 22.265], [6.557, -22.276, 20.754], [6.503, -22.282, 23.96], [4.908, -21.346, 22.243], [4.923, -19.484, 20.711], [4.893, -19.472, 23.92], [3.289, -18.536, 22.221], [3.276, -16.654, 20.703], [3.3, -16.674, 23.914], [12.996, -29.749, 22.21], [12.997, -27.869, 20.684], [13.002, -27.886, 23.899], [11.382, -26.94, 22.231], [11.371, -25.044, 20.739], [11.395, -25.092, 23.946], [9.765, -24.138, 22.292], [9.76, -22.266, 20.791], [9.763, -22.277, 23.994], [8.143, -21.343, 22.306], [8.149, -19.497, 20.764], [8.131, -19.456, 23.969], [6.522, -18.542, 22.254], [6.524, -16.685, 20.704], [6.52, -16.658, 23.916], [4.905, -15.732, 22.225], [4.896, -13.856, 20.696], [4.912, -13.866, 23.909], [3.284, -12.927, 22.243], [3.27, -11.063, 20.707], [3.291, -11.055, 23.917], [12.998, -24.136, 22.258], [12.969, -22.258, 20.748], [13.017, -22.275, 23.954], [11.375, -21.336, 22.301], [11.354, -19.488, 20.757], [11.386, -19.451, 23.962], [9.754, -18.539, 22.277], [9.752, -16.692, 20.717], [9.759, -16.647, 23.925], [0.005, -0.006, 17.378], [-0.796, -7.008, 17.422], [1.621, -3.759, 17.408], [0.844, -10.739, 17.4], [3.249, -7.471, 17.415], [5.663, -4.196, 17.42], [2.451, -14.494, 17.406], [4.87, -11.21, 17.424], [7.271, -7.928, 17.403], [6.481, -14.946, 17.423], [8.892, -11.692, 17.409], [8.098, -18.662, 17.397], [9.437, -6.997, 16.253], [8.638, -14.029, 16.252], [-0.271, -2.356, 16.251], [-1.06, -9.342, 16.251], [1.355, -6.089, 16.242], [3.773, -2.81, 16.246], [0.559, -13.083, 16.253], [2.995, -9.805, 16.244], [5.39, -6.526, 16.241], [4.601, -13.543, 16.252], [7.017, -10.273, 16.25], [6.195, -17.275, 16.25], [1.884, -1.404, 14.8], [1.091, -8.419, 14.792], [3.502, -5.138, 14.789], [2.709, -12.146, 14.8], [5.139, -8.868, 14.792], [7.554, -5.597, 14.796], [4.312, -15.878, 14.801], [6.754, -12.613, 14.804], [9.177, -9.34, 14.802], [8.365, -16.36, 14.803], [-0.538, -4.683, 14.797], [-1.34, -11.682, 14.803], [0.004, 0.001, 13.616], [-0.804, -7.019, 13.618], [1.615, -3.737, 13.613], [0.817, -10.753, 13.615], [3.245, -7.476, 13.61], [5.665, -4.199, 13.616], [2.425, -14.48, 13.618], [4.868, -11.21, 13.62], [7.296, -7.935, 13.614], [6.478, -14.951, 13.624], [8.909, -11.677, 13.62], [8.1, -18.692, 13.618], [9.44, -7.008, 10.8], [8.631, -14.015, 10.8], [-0.27, -2.336, 10.8], [-1.079, -9.343, 10.8], [1.349, -6.073, 10.8], [3.776, -2.803, 10.8], [0.539, -13.081, 10.8], [2.967, -9.811, 10.8], [5.394, -6.54, 10.8], [4.585, -13.548, 10.8], [7.013, -10.278, 10.8], [6.204, -17.285, 10.8], [5.934, -19.621, 9.609], [6.743, -12.614, 9.609], [9.17, -9.343, 9.609], [8.361, -16.351, 9.609], [-0.539, -4.672, 9.609], [1.888, -1.402, 9.609], [-1.349, -11.679, 9.609], [1.079, -8.409, 9.609], [3.506, -5.139, 9.609], [2.697, -12.146, 9.609], [5.125, -8.876, 9.609], [4.316, -15.884, 9.609], [0.0, 0.0, 8.154], [-0.809, -7.008, 8.154], [1.618, -3.737, 8.154], [0.809, -10.745, 8.154], [3.237, -7.475, 8.154], [5.664, -4.204, 8.154], [2.428, -14.482, 8.154], [4.855, -11.212, 8.154], [7.282, -7.942, 8.154], [6.473, -14.95, 8.154], [8.901, -11.679, 8.154], [8.092, -18.687, 8.154], [9.44, -7.008, 7.0], [8.631, -14.015, 7.0], [-0.27, -2.336, 7.0], [-1.079, -9.343, 7.0], [1.349, -6.073, 7.0], [3.776, -2.803, 7.0], [0.539, -13.081, 7.0], [2.967, -9.811, 7.0], [5.394, -6.54, 7.0], [4.585, -13.548, 7.0], [7.013, -10.278, 7.0], [6.204, -17.285, 7.0]]}, "structure_after_dft": {"cell_A": [[-1.618, -14.015, 0.0], [11.328, -8.409, 0.0], [0.0, 0.0, 30.995]], "symbols": ["Mo", "S", "Se", "Mo", "S", "Se", "Mo", "S", "Se", "Mo", "S", "Se", "Mo", "S", "Se", "Mo", "S", "Se", "Mo", "S", "Se", "Mo", "S", "Se", "Mo", "S", "Se", "Mo", "S", "Se", "Mo", "S", "Se", "Mo", "S", "Se", "Mo", "S", "Se", "Mo", "S", "Se", "Mo", "S", "Se", "Mo", "S", "Se", "Mo", "S", "Se", "Mo", "S", "Se", "Mo", "S", "Se", "Te", "Te", "Te", "Te", "Te", "Te", "Te", "Te", "Te", "Te", "Te", "Te", "Pt", "Pt", "Pt", "Pt", "Pt", "Pt", "Pt", "Pt", "Pt", "Pt", "Pt", "Pt", "Pt", "Pt", "Pt", "Pt", "Pt", "Pt", "Pt", "Pt", "Pt", "Pt", "Pt", "Pt", "Te", "Te", "Te", "Te", "Te", "Te", "Te", "Te", "Te", "Te", "Te", "Te", "Te", "Te", "Te", "Te", "Te", "Te", "Te", "Te", "Te", "Te", "Te", "Te", "Pt", "Pt", "Pt", "Pt", "Pt", "Pt", "Pt", "Pt", "Pt", "Pt", "Pt", "Pt", "Pt", "Pt", "Pt", "Pt", "Pt", "Pt", "Pt", "Pt", "Pt", "Pt", "Pt", "Pt", "Te", "Te", "Te", "Te", "Te", "Te", "Te", "Te", "Te", "Te", "Te", "Te"], "positions_A": [[6.525, -29.747, 22.171], [6.535, -27.874, 20.642], [6.522, -27.877, 23.859], [4.908, -26.943, 22.164], [4.928, -25.066, 20.653], [4.892, -25.085, 23.869], [3.288, -24.143, 22.165], [3.305, -22.277, 20.634], [3.274, -22.274, 23.852], [11.372, -32.549, 22.19], [11.366, -30.694, 20.636], [11.385, -30.663, 23.853], [9.758, -29.743, 22.165], [9.762, -27.864, 20.642], [9.77, -27.879, 23.86], [8.148, -26.938, 22.181], [8.167, -25.048, 20.696], [8.137, -25.094, 23.908], [6.532, -24.143, 22.212], [6.562, -22.274, 20.706], [6.5, -22.282, 23.917], [4.912, -21.344, 22.187], [4.928, -19.481, 20.655], [4.894, -19.471, 23.871], [3.294, -18.534, 22.16], [3.278, -16.651, 20.649], [3.305, -16.676, 23.866], [12.998, -29.747, 22.147], [12.999, -27.866, 20.625], [13.006, -27.885, 23.844], [11.384, -26.936, 22.172], [11.372, -25.039, 20.689], [11.401, -25.094, 23.902], [9.768, -24.134, 22.247], [9.763, -22.262, 20.753], [9.765, -22.277, 23.961], [8.146, -21.342, 22.264], [8.154, -19.499, 20.719], [8.131, -19.452, 23.929], [6.527, -18.541, 22.199], [6.529, -16.684, 20.651], [6.523, -16.655, 23.867], [4.908, -15.731, 22.166], [4.896, -13.856, 20.644], [4.916, -13.865, 23.86], [3.285, -12.925, 22.189], [3.27, -11.064, 20.654], [3.294, -11.051, 23.871], [13.002, -24.132, 22.206], [12.967, -22.255, 20.703], [13.024, -22.274, 23.915], [11.377, -21.333, 22.261], [11.355, -19.489, 20.713], [11.39, -19.444, 23.924], [9.756, -18.536, 22.229], [9.754, -16.693, 20.664], [9.762, -16.639, 23.879], [-0.001, -0.01, 17.332], [-0.801, -7.01, 17.389], [1.615, -3.771, 17.377], [0.848, -10.732, 17.364], [3.244, -7.47, 17.391], [5.652, -4.194, 17.389], [2.453, -14.497, 17.376], [4.87, -11.209, 17.392], [7.256, -7.925, 17.368], [6.474, -14.944, 17.405], [8.882, -11.702, 17.381], [8.088, -18.654, 17.364], [9.431, -6.993, 16.231], [8.631, -14.034, 16.217], [-0.277, -2.362, 16.227], [-1.064, -9.346, 16.222], [1.351, -6.094, 16.207], [3.762, -2.808, 16.216], [0.559, -13.08, 16.231], [2.998, -9.8, 16.212], [5.383, -6.522, 16.209], [4.6, -13.54, 16.218], [7.02, -10.271, 16.219], [6.186, -17.27, 16.218], [1.877, -1.398, 14.799], [1.088, -8.423, 14.785], [3.497, -5.135, 14.781], [2.707, -12.141, 14.795], [5.142, -8.864, 14.785], [7.55, -5.596, 14.793], [4.303, -15.875, 14.794], [6.755, -12.61, 14.795], [9.181, -9.337, 14.8], [8.362, -16.365, 14.796], [-0.54, -4.686, 14.791], [-1.344, -11.686, 14.802], [0.001, 0.004, 13.587], [-0.808, -7.021, 13.604], [1.61, -3.73, 13.598], [0.809, -10.757, 13.595], [3.242, -7.476, 13.599], [5.661, -4.198, 13.603], [2.416, -14.476, 13.603], [4.865, -11.208, 13.608], [7.3, -7.935, 13.597], [6.474, -14.951, 13.617], [8.911, -11.673, 13.605], [8.097, -18.698, 13.598], [9.44, -7.008, 10.874], [8.631, -14.015, 10.874], [-0.27, -2.336, 10.874], [-1.079, -9.343, 10.874], [1.349, -6.073, 10.874], [3.776, -2.803, 10.874], [0.539, -13.081, 10.874], [2.967, -9.811, 10.874], [5.394, -6.54, 10.874], [4.585, -13.548, 10.874], [7.013, -10.278, 10.874], [6.204, -17.285, 10.874], [5.934, -19.621, 9.682], [6.743, -12.614, 9.682], [9.17, -9.343, 9.682], [8.361, -16.351, 9.682], [-0.539, -4.672, 9.682], [1.888, -1.402, 9.682], [-1.349, -11.679, 9.682], [1.079, -8.409, 9.682], [3.506, -5.139, 9.682], [2.697, -12.146, 9.682], [5.125, -8.876, 9.682], [4.316, -15.884, 9.682], [0.0, 0.0, 8.261], [-0.809, -7.008, 8.261], [1.618, -3.737, 8.261], [0.809, -10.745, 8.261], [3.237, -7.475, 8.261], [5.664, -4.204, 8.261], [2.428, -14.482, 8.261], [4.855, -11.212, 8.261], [7.282, -7.942, 8.261], [6.473, -14.95, 8.261], [8.901, -11.679, 8.261], [8.092, -18.687, 8.261], [9.44, -7.008, 7.091], [8.631, -14.015, 7.091], [-0.27, -2.336, 7.091], [-1.079, -9.343, 7.091], [1.349, -6.073, 7.091], [3.776, -2.803, 7.091], [0.539, -13.081, 7.091], [2.967, -9.811, 7.091], [5.394, -6.54, 7.091], [4.585, -13.548, 7.091], [7.013, -10.278, 7.091], [6.204, -17.285, 7.091]]}}], "notes_on_the_results": {"notes": ["the sheet is polar, so its ionisation energy and affinity are those of the side that faces the contact; on the free sheet's far side the vacuum level differs from that side's by −0.74 eV, in r²SCAN"]}, "run_times": ["starting structure from the learned potential PET-MAD, 2 runs (111 to 153 atoms): 75 to 101 s each on 16 vCPUs (AMD EPYC).", "r²SCAN+rVV10 relaxation in our DFT code, 2 runs (111 to 153 atoms): 876 to 2,079 s each on 60 vCPUs (AMD EPYC).", "r²SCAN+rVV10 single point in our DFT code, 2 runs (111 to 153 atoms): 285 to 407 s each on 60 vCPUs (AMD EPYC).", "r²SCAN+rVV10 single points on the whole and its two parts in our DFT code, 2 runs (111 to 153 atoms): 336 to 445 s each on 60 vCPUs (AMD EPYC)."]}